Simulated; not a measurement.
{"formula": "Pd8Ga2S", "space_group": "C2/m", "property": "optical response and colour of a metal", "method": {"name": "r²SCAN", "program": "dft", "known_error": "In our tests on 21 metals, its reflectance near 633 nm missed the measured one by 4 percentage points in the median, but by 19 to 28 in copper, TiN and AuAl₂, and in an earlier test by 38 in VN."}, "notes": ["The spectrum is that of independent particles, without local fields or spin–orbit coupling. The free electrons' damping isn't calculated, but taken as 0.1 eV. The transitions between bands are smeared by 0.1 eV, and their lifetimes, which would smooth peaks and dips, are left out.", "A reflectance is a flat surface's at normal incidence, and the colour is that of its mirror reflection in daylight. They and ε are means over polarisations. The film is free-standing and has that mean ε, and the sunlight is AM1.5G. The sphere is far smaller than the wavelength, and a value for a range is a mean over photon energy.", "The lowest plasmon is taken as the first energy at which ε₁ rises through zero with an ε₂ under 2, or under 5 if that zero is sharp."], "structure": {"cell": {"a": 14.962, "b": 4.18, "c": 5.511, "beta": 107.55}, "sites": [["Pd", "4i", 0.0979, 0, 0.4309], ["Pd", "4i", 0.1534, 0, 0.9553], ["Pd", "4i", 0.2913, 0, 0.7036], ["Pd", "4i", 0.4767, 0, 0.2289], ["Ga", "4i", 0.3169, 0, 0.285], ["S", "2a", 0, 0, 0]], "relaxed_in": "r²SCAN", "starting_structure": "a calculated one from the Alexandria database"}, "values": {"unscreened_plasma_energy_of_free_electrons_eV": 3.52, "least_unscreened_plasma_energy_over_polarisations_eV": 2.66, "polarisation_of_plasmon_and_onset": "in the direction in which the crystal conducts best", "lowest_plasmon_eV": null, "interband_onset_eV": null, "reflectance_percent": {"450 nm": 49, "550 nm": 52, "633 nm": 53, "650 nm": 53}, "permittivity_at_633_nm": {"ε1": 0.12, "ε2": 19}, "interband_ε2": {"0.5 eV": 64, "0.75 eV": 43, "1 eV": 30, "1.25 eV": 25, "1.5 eV": 24, "2 eV": 19, "3 eV": 13, "5 eV": 5.9}, "colour_CIELAB": {"L*": 77, "a*": 0, "b*": 3, "C*": 3}, "sunlight_absorbed_by_an_opaque_piece_percent": 43, "daylight_through_a_10_nm_film_percent": 25, "width_of_hyperbolic_range_eV": 0.0, "absorption_of_a_small_sphere_in_water_um2_per_um3": {"400 to 700 nm": 16, "700 to 1350 nm": 5.8}, "mean_interband_ε2_from_800_to_2500_nm": 35}, "ground_state": {"method": "r²SCAN", "program": "dft", "energy_above_hull_meV_per_atom": 34, "magnetic_order": "none"}, "notes_on_the_results": {"notes": ["The free electrons' plasma energy is 3.52 eV (4.5 along b, 3.1 at 8° from c and 2.7 nearly perpendicular to the bc plane). The plasmon is given for light polarised in the direction in which the crystal conducts best. That polarisation's ε₁ first rises through zero at 1.74 eV, but with an ε₂ of 15 that is too damped to count as a plasmon. That polarisation has no plasmon up to 24 eV.", "For light polarised in the direction in which the crystal conducts best, the ε₂ of the transitions between bands is already over 1 at 0.3 eV, the lowest energy that is looked at, so no onset is given.", "At 633 nm, by axis, ε is −3.6 + 19i at 42° from c, 1.2 + 15i along b and 2.7 + 24i at 24° from a. Depending on the polarisation, the reflectance runs from 48 to 56%, a contrast of 8 points.", "The absorption of a small sphere of it in water has no strong, clear peak between 0.5 and 5 eV, but rises to 75 μm² per μm³ by 5 eV. The sphere's plasmon needs ε₁ near −3.5 and a small ε₂.", "From 0.37 eV to 2.96 eV, ε₁ is negative for one polarisation and positive for another, and that is the widest of several such stretches. But to count as hyperbolic it has to be larger in size than ε₂ in both, and no such range is 0.05 eV wide. Within that stretch it comes nearest at 1.32 eV, where ε is −7.4 + 17i along b and 6.5 + 30i nearly perpendicular to the bc plane."]}, "run_times": {"this_property": ["r²SCAN single point with independent-particle optics (11 atoms, 405 k-points, 181 bands, k·p interpolation between the k-points): 75 s on 16 vCPUs (AMD EPYC)."]}}